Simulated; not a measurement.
{"formula": "FePt2O6", "space_group": "P-31m", "property": "magnetic ground state among collinear orders", "method": {"name": "r²SCAN", "program": "dft", "known_error": "On oxides and halides that come out as metals without a U in our tests, it told rightly whether a magnet has a net moment or is an antiferromagnet in 25 of 44, and gave moments to 32 of 38 that have no magnetic order. Its competing phases and elements may have used one too. Put on one zero, their energies agreed within 0.13 meV per atom in nine of ten, but about one magnetic run in fifty ended in another state."}, "notes": ["The moments are spins alone, and a site's is that within a sphere whose radius is about 0.4 of its atom's shortest bond.", "The values with spin–orbit coupling rest on a further run, with no atom moved and the spins started along c. All the others leave it out.", "Moments that are too large can reverse the polarisation's sign, as they do in iron.", "In our tests r²SCAN made most magnetic metals' net moments too large, a few by over half. A weak moment can be several times too large, and even a large one may not be real.", "Without a U, r²SCAN can turn an insulating oxide or halide with moments into a metal."], "caution": "Some of these results are doubtful; see the notes after them.", "structure": {"cell": {"a": 5.107, "c": 4.249}, "sites": [["Fe", "1a", 0, 0, 0], ["Pt", "2d", "1/3", "2/3", 0.5], ["O", "6k", 0.34, 0, 0.251]], "relaxed_in": "r²SCAN", "starting_structure": "a calculated one from the Alexandria database"}, "values": {"magnetic_order": "ferrimagnetic", "kind_of_order_is_decided_in_this_method": true, "net_moment_μB_per_formula_unit": 1.0, "magnetisation_T": 0.12, "site_moments_μB": {"Fe": [3.85, -3.85], "Pt": 0.14, "O": [0.2, 0.01]}, "spin_polarisation_at_fermi_level_percent": -84, "with_spin_orbit": {"sizes_of_spin_moments_μB": {"Fe": 3.84, "O": {"from": 0.05, "to": 0.16}}, "net_spin_moment_μB_per_formula_unit": 0.57}, "without_it_on_the_same_k_points": {"sizes_of_spin_moments_μB": {"Fe": 3.84, "O": {"from": 0.01, "to": 0.2}}, "net_spin_moment_μB_per_formula_unit": 1.0}, "list_of_orders": [{"order": "parallel spins", "energy_meV_per_magnetic_atom": 0}, {"order": "the ground state's order (spins opposed in all of the Fe–Fe pairs at 4.27 Å and none at 5.11 Å)", "energy_meV_per_magnetic_atom": 13.3}, {"order": "spins opposed in all of the Fe–Fe pairs at 4.27 Å and 2/3 at 5.11 Å", "energy_meV_per_magnetic_atom": 27}, {"order": "spins opposed in none of the Fe–Fe pairs at 4.27 Å and 2/3 at 5.11 Å", "energy_meV_per_magnetic_atom": 36}]}, "ground_state": {"method": "r²SCAN", "program": "dft", "energy_above_hull_meV_per_atom": 101}, "notes_on_the_results": {"notes": ["By their coarse meshes of k-points, the list's energies can be several meV off.", "The polarisation is averaged over about 0.1 eV, and is negative since it favours the minority spin.", "Spins are opposed in all of the Fe–Fe pairs at 4.25 Å and in none at 5.11 Å.", "This is the lowest state found from 14 collinear starts. The list's distances and energies, per Fe, are from rougher runs with fewer k-points, on the structure relaxed from parallel spins. With the two compared states relaxed and with the full k-points, this state lies 21 meV per Fe below parallel spins. The list leaves out further states, from +56 up.", "The Fe ions lie on a symmetry axis and, by a rough count from the net moment, may have their d level partly filled. Uniform strains that split it led to no clearly lower state, but no run started from a Jahn–Teller distortion that alternates from ion to ion. So r²SCAN could have missed a gap that needs such a distortion, or an order of the orbitals or charges.", "The majority spin has a gap of 1.20 eV, with the Fermi level within 0.05 eV of its lower edge.", "Spin–orbit coupling takes the ground state's density of states at the Fermi level from 0.43 to 0.65 per eV per atom. So large a change may come from a sharp peak, and is then unreliable."]}}